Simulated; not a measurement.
{"formula": "MnF2", "space_group": "P4_2/mnm", "property": "the elastic constants, and the bulk, shear and Young's moduli", "method": {"name": "small strains, starting from the crystal as relaxed in PBE+U (U = 3.9 eV on Mn)", "program": "our DFT code", "run_in": "PBE+U", "as_run": ["Our DFT code strained the relaxed crystal, in PBE+U."], "in_general": "The cell is strained slightly along each independent direction, its atoms are relaxed, and the elastic constants are read from the stresses, in the ground state's own method and magnetic order. The moduli are Hill's means for a dense polycrystal at 0 K. They say how a perfect crystal gives at first, and nothing of when it yields or breaks. Our DFT code, VASP or ABINIT gives the forces and stresses, and our own scripts fit the constants to them. Outside our DFT code they also relax the atoms, and they correct VASP's stress for its cutoff."}, "notes": ["Our DFT code strained the relaxed crystal, in PBE+U."], "caution": "Some of these results are doubtful; see the notes after them.", "structure": {"cell": {"a": 4.986, "c": 3.364}, "sites": [["Mn", "2a", 0, 0, 0], ["F", "4f", 0.3054, 0.3054, 0]], "relaxed_in": "PBE+U (U = 3.9 eV on Mn)", "starting_structure": "a measured one from the Crystallography Open Database"}, "values": {"bulk_modulus_in_GPa": 79, "shear_modulus_in_GPa": 28, "Young's_modulus_in_GPa": 75}, "notes_on_the_results": {"notes": ["Elastic constants in GPa (atoms relaxed under strains of about 1%, x along a and y in the plane of a and b): C₁₁ = 91.6, C₁₂ = 70.1, C₁₃ = 63.2, C₃₃ = 149, C₄₄ = 27.0, C₆₆ = 62.5.", "A polycrystal, by Hill's mean: bulk modulus 79.2 GPa, shear modulus 27.9 GPa, Young's modulus 74.9 GPa, Poisson's ratio 0.34. The crystal is so anisotropic that the mean is only a rough guide, since Reuss's and Voigt's bounds put the shear modulus between 23.5 and 32.3 GPa."]}, "run_times": {"this_calculation": ["Our DFT code, PBE+U relaxation in a fixed cell for the elastic constants, 2 runs (6 atoms, 192 k-points, spin-polarised, 3 steps): 11 to 22 s each on 16 vCPUs (Intel Xeon).", "Our DFT code, PBE+U relaxation in a fixed cell for the elastic constants, 3 runs (6 atoms, 192 k-points, spin-polarised): from 26 s (3 steps) to 70 s (4 steps) on 4 vCPUs (Intel Xeon), summing to 2.7 min.", "Together these used 20 vCPU-minutes."]}}